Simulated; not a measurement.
{"formula": "ZnBeSi2N4", "space_group": "I-4", "property": "point defect", "of": {"defect": "Be on Zn's site"}, "method": {"name": "r²SCAN supercell at one k-point, searched from several starting structures in PBEsol, corrected for its size, and set against HSE06's band edges", "program": "VASP 6.6.1, with our DFT code for the band edges and the permittivity, and pydefect 0.10.1 for the correction"}, "notes": ["Charges from +2 to −2 were calculated, in a supercell of 96 atoms whose images lie 9.9 Å apart. There, at one mean-value k-point, away from Γ, VASP relaxed 14 defect structures with PBEsol, and then, with r²SCAN, the best at each charge that the defect held. A relaxation stops, often at its first step in the second functional, once it is predicted to gain under 4 meV more in the first or 8 meV in the second, and that gain is counted. One that runs out of steps may have up to 50 meV left. The size correction (after Kumagai and Oba) uses a static permittivity of 8.7 to 9.1 by axis.", "Aligned by the mean electrostatic potential, HSE06's valence-band top lies 0.75 eV below r²SCAN's, and its conduction-band bottom 0.01 eV below r²SCAN's, whose gap is 4.04 eV with the supercell's settings. Unless it is said below, a deep level stays put while those edges move, so its depth changes by that edge's shift.", "An electron that might trap itself beside it wasn't sought. Only the nearest neighbours are listed, so longer bonds may be left out. HSE06 often makes so wide a gap too narrow, by a few tenths of an eV or, in the widest, by over 2 eV, so levels may lie further from one edge or both than is given, and one just inside the true gap may be missed. The edges' error also passes into the formation energies of charged states, and of those with a shallow or localised carrier.", "The remaining notes are on the crystal's structure and ground state.", "The gap in r²SCAN is typically 20 to 30% too narrow, by our tests."], "caution": "Some of these results are doubtful; see the notes after them.", "values": {"host_band_gap_eV": 4.79, "stable_charges": [0], "further_charges_may_be_stable": true, "transition_levels": [], "formation_energy_with_fermi_level_at_valence_band_top_eV": {"0": -0.12}, "formation_energy_with_fermi_level_in_mid_gap_eV": -0.12, "growth_for_these_energies": {"favours_the_defect": "most", "chemical_potentials_from_elements_at_0_K_eV": {"Be": -1.73, "Zn": 0.0}, "in_equilibrium_with": ["the phases into which the crystal would decompose, in its place", "solid BeSiN₂ from the Materials Project", "solid ZnSiN₂ from the Materials Project"]}}, "structure": {"cell": {"a": 4.24, "c": 8.256}, "sites": [["Zn", "2a", 0, 0, 0], ["Be", "2c", 0, 0.5, 0.25], ["Si", "2b", 0, 0, 0.5], ["Si", "2d", 0, 0.5, 0.75], ["N", "8g", 0.219, 0.2311, 0.6336]], "relaxed_in": "r²SCAN", "starting_structure": "a calculated one from the Open Quantum Materials Database"}, "ground_state": {"method": "r²SCAN", "program": "our DFT code", "energy_above_hull_meV_per_atom": 51, "magnetic_order": "none"}, "notes_on_the_results": {"notes": ["Its formation energy is below zero at every Fermi level, so either the crystal takes up this defect in bulk, or a competing phase that would limit it isn't listed.", "At a charge of 0, it has 4 N at 1.82 Å, where Zn had 4 N at 1.98 Å. At a charge of +1 the defect has the localised hole. 59% of its orbital is on one N, with 6% on another N nearby. The first N's 2 bonds to Si, of 1.77 Å, lengthen by 0.02 Å, and its 2 bonds to Be, of 1.81 to 1.86 Å, change by between −0.01 and +0.60 Å. The N moves 0.30 Å relative to those neighbours.", "These energies put the crystal 51 meV per atom above its competing phases of other formulas, so it is taken as level with them, which narrows the chemical potentials' range or fixes them.", "These further numbers aren't settled. The distortion that traps the hole costs 1.06 eV, so that its light would peak at 3.69 eV.", "At a charge of +1 no opposite charge draws the hole, and the perfect crystal may trap one about as deeply, as it did in about half of our other such cases. So that charge's energy and levels aren't settled. Whether a charge more positive than 0 is stable isn't known, since that turns on an energy that this method can't give.", "These numbers aren't settled, and are only for information. With the Fermi level at the valence-band top, the formation energy came out at −0.16 eV at a charge of +1. A localised carrier's energy is from an orbital of the distorted cell without it, and moves with its band edge from r²SCAN to HSE06. Counted from the valence-band top, the runs put the level (+1/0) at 0.04 eV.", "N₂ is taken as no richer than at 1000 K and 1 bar, and all else is at 0 K. No growth is in equilibrium with so unstable a crystal. Its own atoms' chemical potentials are on average 0.05 eV higher than those that are used, and one element's may be many times that, which would shift the formation energies, but not the levels."], "on_the_method": {"known_error": "This sort of defect wasn't checked systematically, but donors' levels deeper than 0.1 eV were 0.4 eV from measured ones on average, and anion vacancies' 0.6 eV; formation energies were 0.5 eV off for Schottky and Frenkel pairs, nearly all in halides, and a like calculation of neutral oxygen vacancies was 0.8 eV off."}}, "run_times": {"this_property": ["Our DFT code, r²SCAN single point (8 atoms, 128 k-points): 6 s on 4 vCPUs (Intel Xeon Platinum 8259CL).", "Our DFT code, HSE06 single point with band energies (8 atoms, 75 k-points, bands at 3 k-points): 19 s on 16 vCPUs (AMD EPYC).", "Our DFT code, r²SCAN single point with band energies (8 atoms, 245 k-points, bands at 4 k-points): 7 s on 4 vCPUs (AMD EPYC).", "Our DFT code, r²SCAN DFPT Γ-point phonons, permittivity and Born charges with their ground state (8 atoms, 128 k-points, further k-points of its own for the field's response): 12 s on 16 vCPUs (AMD EPYC).", "pydefect, finite-size charge corrections, 13 runs: 2 to 4 s each on 4 vCPUs, summing to 32 s.", "Its runs, timed or not, include those on the perfect crystal, and any on an element, but not those behind its hull of competing phases."]}}